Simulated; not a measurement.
{"formula": "SrIn2SnBi2", "space_group": "Pmc2_1", "property": "relaxed structure and formation energy", "method": {"name": "r²SCAN+rVV10", "program": "dft"}, "notes": ["The values with spin–orbit coupling rest on a further run, with no atom moved. All the others leave it out.", "The hull is built from a list of measured and predicted phases of these elements, in the same method. Most of those were relaxed by a learned potential and then loosely by DFT, which in a few left the potential's cell as it was.", "Without spin–orbit coupling, which lowers free atoms of Tl, Pb, Bi and Po, the cohesive energy is too high.", "The states at the Fermi level are averaged over about 0.1 eV.", "A label such as In1 counts that element's sites, in the structure's order.", "Our list of phases has no other structure of this formula, so none was compared."], "caution": "Some of these results are doubtful; see the notes after them.", "structure": {"cell": {"a": 4.743, "b": 10.766, "c": 7.616}, "sites": [["Sr", "2a", 0, 0.1083, 0], ["In", "2a", 0, 0.3175, 0.3474], ["In", "2b", 0.5, 0.416, 0.0801], ["Sn", "2b", 0.5, 0.1968, 0.6851], ["Bi", "2a", 0, 0.3824, 0.7396], ["Bi", "2b", 0.5, 0.0969, 0.3164]], "relaxed_in": "r²SCAN+rVV10", "before_relaxation": {"source": "a calculated one from the Alexandria database", "space_group": "Pmc2_1", "cell": {"a": 5.434, "b": 9.811, "c": 7.369}, "sites": [["Sr", "2a", 0, 0.0443, 0], ["In", "2a", 0, 0.3455, 0.296], ["In", "2b", 0.5, 0.4613, 0.0229], ["Sn", "2b", 0.5, 0.1722, 0.7009], ["Bi", "2a", 0, 0.334, 0.73], ["Bi", "2b", 0.5, 0.1486, 0.2717]]}}, "values": {"formation_energy_eV_per_atom": -0.251, "energy_above_hull_meV_per_atom": 144, "cohesive_energy_eV_per_atom": 2.88, "band_gap_eV": 0.0, "states_at_fermi_level_per_eV_per_atom": 0.28, "unenhanced_sommerfeld_coefficient_mJ_per_K2_per_mol_of_atoms": 0.65, "density_g_per_cm3": 7.29, "volume_Å3_per_atom": 32.41, "magnetic_order": "none", "formation_energy_with_spin_orbit_eV_per_atom": -0.241, "band_gap_with_spin_orbit_eV": 0.0, "states_at_fermi_level_with_spin_orbit_per_eV_per_atom": 0.31, "dimensions_of_bonding": 3, "is_polar": true, "nearest_neighbours_Å": {"Sn–Bi": 3.01, "In–Bi": 3.07, "In–In": 3.3, "Sr–Bi": 3.38}, "neighbours": {"Sr": "5 Bi (2 at 3.38, 2 at 3.53 and 1 at 3.56 Å), 3 In (1 at 3.47 and 2 at 4.12 Å) and 2 Sn at 3.50 Å", "In1": "4 Bi (1 at 3.07, 1 at 3.33 and 2 at 3.36 Å), 2 In at 3.30 Å and 1 Sr at 3.47 Å", "In2": "2 In at 3.30 Å, 5 Bi (2 at 3.44, 2 at 3.53 and 1 at 3.88 Å), 1 Sn at 3.82 Å and 2 Sr at 4.12 Å", "Sn": "4 Bi (1 at 3.01, 2 at 3.13 and 1 at 3.32 Å) and 2 Sr at 3.50 Å", "Bi1": "6 In at 3.07 to 3.53 Å, 2 Sn at 3.13 Å and 1 Sr at 3.56 Å", "Bi2": "2 Sn at 3.01 and 3.32 Å, 2 In at 3.36 Å and 4 Sr (2 at 3.38 and 2 at 3.53 Å)"}, "shortest_distances_of_other_pairs_Å": {"In–Sn": 3.73}, "lowest_mixture_of_other_formulas": [{"formula": "SrIn2Bi2", "space_group": "P6_3/mmc", "share_of_atoms": 0.833, "formation_energy_eV_per_atom": -0.474, "structure_is_by_analogy": true}, {"formula": "Sn", "share_of_atoms": 0.167}], "energy_above_that_mixture_meV_per_atom": 144}, "notes_on_the_results": {"notes": ["DFT reaches this structure both by itself and after a learned potential has taken the relaxation's first steps. No distortion of lower symmetry was looked for, except any that an order of spins or orbitals brings, so the crystal may be unstable against one.", "The crystal's relaxation moved far from the starting structure.", "The formation energy is relative to fcc Sr (ferromagnetic in r²SCAN+rVV10, unlike the real metal; the moments lower that metal by about 8 meV per Sr atom), fcc In, grey Sn and rhombohedral Bi.", "No moments survive from a start with parallel spins.", "Its electrons could fill whole bands, but these overlap the next by at least 1.00 eV."], "on_the_method": {"known_error": "On compounds with a large volume per atom in our tests, it missed measured formation enthalpies by 0.06 eV per atom and volumes by 1.7% on average. Its competing phases and elements may have used any of our builds. Put on one zero, their energies agreed within 0.13 meV per atom in nine of ten, but about one magnetic run in fifty ended in another state."}}, "run_times": {"relaxation_and_ground_state": ["The learned potential PET-MAD, first guess at the structure, which DFT may not use (12 atoms): 18 s on 4 vCPUs (AMD EPYC).", "r²SCAN+rVV10 single point, 3 runs (12 atoms): from 20 s to 78 s (both of those: 45 k-points, spin-polarised) on 4 vCPUs, summing to 2.5 min.", "r²SCAN+rVV10 single point (12 atoms, 96 k-points, spin-polarised, light settings): 7 s on 16 vCPUs (AMD EPYC).", "r²SCAN+rVV10 relaxation, 6 runs (12 atoms): from 11 s (54 k-points, 5 steps) to 91 s (96 k-points, 13 steps) on 16 vCPUs, summing to 3.6 min.", "r²SCAN+rVV10 single point with band energies (12 atoms, 120 k-points, bands at 138 k-points): 36 s on 16 vCPUs (Intel Xeon).", "r²SCAN+rVV10 single point with density of states (12 atoms, 72 k-points, 576-point k-mesh for the density of states): 34 s on 16 vCPUs (Intel Xeon).", "r²SCAN+rVV10+SOC single point with density of states (12 atoms, 72 k-points, 576-point k-mesh for the density of states): 76 s on 16 vCPUs (AMD EPYC).", "Together these used 1.8 vCPU-hours."]}}